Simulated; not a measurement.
{"formula": "SrPb2Br6", "space_group": "C2/m", "property": "band gap", "method": {"name": "HSE06, without phonons or spin–orbit coupling, but for the values that name the coupling", "program": "dft", "known_error": "In our tests on 56 compounds of Tl, Pb or Bi, HSE06 without spin–orbit coupling missed the measured gap by 0.5 eV on average, and was usually too wide."}, "notes": ["HSE06's band edges were sought on its k-mesh, at points where the ground state's bands lie at or near their edges, and where its own levels pointed to a narrower gap. So a place that symmetry doesn't fix is usually taken from those bands, and is only rough.", "The change that spin–orbit coupling makes to the gap is from HSE06 made self-consistent with it.", "If this is a halide perovskite, its gap with the coupling is far too narrow: in our tests by 0.5 eV with germanium, and in static cubic cells by 1.1 to 2.1 with tin and 1.5 with lead.", "Coordinates of k are in the reciprocal axes of the conventional cell."], "caution": "The crystal's structure or ground state is in some doubt; see the notes after the results.", "values": {"band_gap_eV": 3.93, "gap_type": "indirect", "valence_top_at": "near k = (1, 0.18, 0.5)", "conduction_bottom_at": "zone-boundary point k = (0, 0, 0.5)", "least_direct_gap_eV": 4.04, "least_direct_gap_at": "zone-boundary point k = (0, 0, 0.5)", "band_gap_with_spin_orbit_eV": 3.32, "least_direct_gap_with_spin_orbit_eV": 3.45}, "structure": {"cell": {"a": 17.854, "b": 4.531, "c": 7.722, "beta": 87.38}, "sites": [["Sr", "2a", 0, 0, 0], ["Pb", "4i", 0.3517, 0, 0.5938], ["Br", "4i", 0.1577, 0, 0.143], ["Br", "4i", 0.1878, 0, 0.656], ["Br", "4i", 0.52, 0, 0.7382]], "relaxed_in": "r²SCAN+rVV10", "starting_structure": "a calculated one from the Alexandria database"}, "ground_state": {"method": "r²SCAN+rVV10", "program": "dft", "energy_above_hull_meV_per_atom": 30, "band_gap_eV": 3.45, "band_gap_with_spin_orbit_eV": 2.84, "magnetic_order": "none"}, "notes_on_the_results": {"notes": ["The remaining notes are on the crystal's structure and ground state.", "The crystal's relaxation moved far from the starting structure.", "The crystal's strongest bonds, judged by their lengths, formed layers before its relaxation, and now form a three-dimensional network."]}, "run_times": {"this_property": ["HSE06 single point with band energies, 2 runs (9 atoms): 11 s (15 k-points, bands at 2 k-points) and 18 s (25 k-points, bands at 6 k-points) on 16 vCPUs (Intel Xeon).", "HSE06+SOC single point with band energies (9 atoms, 15 k-points, bands at 2 k-points): 25 s on 16 vCPUs (AMD EPYC).", "Together these used 14 vCPU-minutes."]}}